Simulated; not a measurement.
{"formula": "C8H7BF3K", "space_group": "Pca2_1", "property": "effective masses", "method": {"name": "r²SCAN+rVV10 without spin–orbit coupling or phonons, as the bare bands' conductivity masses, averaged over each edge's carriers at 300 K", "program": "The DFT code and BoltzTraP2 26.3.1"}, "notes": ["The layers lie in the ac plane.", "A carrier's mass is the harmonic mean over directions.", "The distance to the next band is the least at one k-point, among the states within 0.1 eV of the edge.", "A density-of-states mass gives the effective density of states at 300 K, and can lie under the conductivity mass where a band isn't parabolic.", "Values are capped at 50 mₑ. A heavier mass is only rough, and the interpolation's noise can make it far too light.", "Coordinates of k are in the reciprocal axes of the conventional cell.", "The remaining notes are on the crystal's structure and ground state.", "The gap in r²SCAN+rVV10 is typically 20 to 30% too narrow, by our tests."], "caution": "Some of these results are doubtful; see the notes after them.", "values": {"electron_mass_mₑ": 3.7, "electron_masses_by_direction_mₑ": {"along c": 2.3, "along a": 2.6, "along b": "over 50"}, "electron_mass_within_layers_mₑ": 2.5, "electron_density_of_states_mass_mₑ": 3.0, "effective_density_of_conduction_states_at_300_K_per_cm3": 1.3e+20, "conduction_bottom_at": "zone-boundary point k = (0, 0.5, 0)", "distance_to_the_next_conduction_band_eV": 0.07, "hole_mass_mₑ": 30, "hole_masses_by_direction_mₑ": {"along a": 18, "along c": 23, "along b": "over 50"}, "hole_mass_within_layers_mₑ": 20, "hole_density_of_states_mass_mₑ": 11, "effective_density_of_valence_states_at_300_K_per_cm3": 8.7e+20, "valence_top_at": "Γ", "distance_to_the_next_valence_band_eV": 0.0}, "structure": {"cell": {"a": 6.95, "b": 18.627, "c": 7.01}, "sites": [["K", "4a", 0.0643, 0.0756, -0.0245], ["B", "4a", 0.0318, 0.8967, -0.0155], ["C", "4a", 0.0025, 0.5557, 0.3133], ["C", "4a", 0.0167, 0.3052, 0.6608], ["C", "4a", 0.0334, 0.2345, 0.5715], ["C", "4a", 0.0766, 0.8241, 0.0951], ["C", "4a", 0.1206, 0.6775, 0.3003], ["C", "4a", 0.1298, 0.6086, 0.3754], ["C", "4a", 0.135, 0.4277, 0.6762], ["C", "4a", 0.1445, 0.3589, 0.6012], ["H", "4a", 0.01, 0.5019, 0.3722], ["H", "4a", 0.151, 0.2313, 0.4687], ["H", "4a", 0.1967, 0.8214, 0.1955], ["H", "4a", 0.221, 0.718, 0.3501], ["H", "4a", 0.236, 0.4682, 0.6285], ["H", "4a", 0.2367, 0.5964, 0.4835], ["H", "4a", 0.252, 0.3461, 0.4943], ["F", "4a", 0.061, 0.0507, 0.6054], ["F", "4a", 0.0986, 0.1143, 0.33], ["F", "4a", 0.1956, 0.9322, 0.9081]], "relaxed_in": "r²SCAN+rVV10", "starting_structure": "a measured one from the Crystallography Open Database"}, "ground_state": {"method": "r²SCAN+rVV10", "program": "dft", "energy_above_hull_meV_per_atom": 142, "magnetic_order": "none"}, "notes_on_the_results": {"notes": ["The conduction band comes within 0.02 eV of its bottom at Γ too.", "Electrons, whose edge lies at the zone-boundary point k = (0, 0.5, 0): 2.28 mₑ along c, 2.64 along a and 4400 along b, with a harmonic mean of 3.67. Within the layers the mass runs from 2.28 mₑ along c to 2.64 along a, with a harmonic mean of 2.45. Their band comes within 0.02 eV of that edge at Γ, where the gap counts as direct. Their density-of-states mass, with all bands and valleys, is 3.04 mₑ. At the edge's own wavevector, the next band lies 0.10 eV higher. Among the states within 0.1 eV of the edge, that vertical distance falls to about 0.07 eV.", "Holes, whose edge lies at Γ: 17.8 mₑ along a, 23.2 along c and 2800 along b, with a harmonic mean of 30.1. Within the layers the mass runs from 17.8 mₑ along a to 23.2 along c, with a harmonic mean of 20.1. Their density-of-states mass, with all bands and valleys, is 10.7 mₑ. At the edge's own wavevector, the next band lies 0.11 eV lower. Among the states within 0.1 eV of the edge, that vertical distance falls to zero."], "on_the_method": {"known_error": "We have no test on bands as narrow as its electrons' and holes', whose masses depend strongly on the functional, and whose real carriers often hop as small polarons."}}, "run_times": {"this_property": ["r²SCAN+rVV10 single point with band energies, 5 runs (80 atoms, 12 k-points): from 12 s (bands at 1 k-point) to 3.8 min (bands at 320 k-points) on 16 vCPUs (AMD EPYC), summing to 8.3 min.", "BoltzTraP2, band interpolation and Boltzmann transport (80 atoms, 10 bands, 80 irreducible k-points): 3 s on 4 vCPUs (Intel Xeon).", "Together these used 2.2 vCPU-hours."]}}